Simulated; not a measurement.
{"formula": "Sr2CoRhO5", "space_group": "Cmc2_1", "property": "a calculation that gave no result", "of": {"calculation": "a slab", "settings": {"faces": 3, "most_electrons": 3000, "hybrid_electrons": 1200, "states": true, "thickness": 12, "hybrid": true}, "face": "(0 0 1)", "cut": "2 of 2"}, "method": {"name": "a slab, for the crystal as relaxed in r²SCAN+U (U = 2.3 eV on Co)", "program": "dft"}, "notes": ["The remaining notes are on the crystal's structure and ground state.", "In our tests on oxides, the gap in r²SCAN with a U missed measured ones by 0.5 eV on average, and was about as often too wide as too narrow.", "r²SCAN+U can choose the wrong magnetic order, or give one to a crystal that really has none."], "caution": "Some of these results are doubtful; see the notes after them.", "structure": {"cell": {"a": 3.314, "b": 13.695, "c": 10.189}, "sites": [["Sr", "4a", 0, 0.1104, 0], ["Sr", "4a", 0, 0.1426, 0.3706], ["Co", "4a", 0, 0.4617, 0.2268], ["Rh", "4a", 0, 0.2086, 0.6589], ["O", "4a", 0, 0.0587, 0.6384], ["O", "4a", 0, 0.2847, 0.0341], ["O", "4a", 0, 0.3158, 0.2834], ["O", "4a", 0, 0.3626, 0.6783], ["O", "4a", 0, 0.5027, 0.3919]], "relaxed_in": "r²SCAN+U (U = 2.3 eV on Co)", "starting_structure": "a calculated one from the Alexandria database"}, "ground_state": {"method": "r²SCAN+U", "program": "dft", "energy_above_hull_meV_per_atom": 59, "magnetic_order": "antiferromagnetic"}, "notes_on_the_results": {"notes": ["Those differ slightly, which adds to the error of any difference between the runs, and can by itself fail a check.", "The slab of (0 0 1) gave no values. A run needed more time or memory than it was given."]}, "run_times": {"this_calculation": ["The learned potential PET-OMat, first guess at the structure, which DFT may not use (36 atoms): 13 s on 4 vCPUs (AMD EPYC).", "The learned potential PET-OMat, screening and relaxations of candidate slabs, 4 runs: from 75 s (at most 96 atoms, 1 face) to 7.5 min (at most 200 atoms, 6 faces) on 16 vCPUs (AMD EPYC), summing to 16 min.", "r²SCAN+U relaxation in a fixed cell, 3 runs (spin-polarised): from 4.0 min (36 atoms, 75 k-points, 6 steps) to 15 min (108 atoms, 12 k-points, cell with vacuum, 5 steps) on 16 vCPUs (Intel Xeon), summing to 28 min.", "r²SCAN+U single point, 7 runs (spin-polarised): from 68 s (36 atoms, 80 k-points) to 13 min (108 atoms, 20 k-points, cell with vacuum) on 16 vCPUs (Intel Xeon), summing to 33 min.", "r²SCAN+U single point (108 atoms, 72 k-points, spin-polarised, cell with vacuum): 22 min on 32 vCPUs (Intel Xeon).", "r²SCAN+U single point with band energies, 3 runs (spin-polarised): from 22 s (36 atoms, 20 k-points, bands at 1 k-point) to 17 min (108 atoms, 15 k-points, bands at 17 k-points, cell with vacuum) on 16 vCPUs (Intel Xeon), summing to 19 min.", "HSE06 single point with band energies (36 atoms, 20 k-points, bands at 3 k-points, spin-polarised): 77 s on 32 vCPUs (Intel Xeon).", "HSE06 single point (72 atoms, 6 k-points, spin-polarised, cell with vacuum): 2.8 h on 32 vCPUs (Intel Xeon).", "r²SCAN+U single point (108 atoms, 20 k-points, spin-polarised, cell with vacuum): 91 min on 32 vCPUs (Intel Xeon).", "r²SCAN+U single point, out of memory, 3 runs (108 atoms, spin-polarised, cell with vacuum): from 7 s (72 k-points) to 10 s (15 k-points) on 32 vCPUs (Intel Xeon), summing to 26 s.", "r²SCAN+U single point, with its SCF unconverged, 4 runs (108 atoms, 15 k-points, spin-polarised, cell with vacuum): 39 min to 3.9 h each on 32 vCPUs (Intel Xeon), summing to 7.3 h.", "Together these used 409 vCPU-hours."]}}